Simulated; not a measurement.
{"formula": "DyNiBi", "space_group": "F-43m", "property": "large polarons", "method": {"name": "r²SCAN, by Fröhlich's model and Feynman's solution of it, from the band masses, the Born charges and the vibrations at Γ", "program": "our DFT code", "known_error": "In our tests on six simple semiconductors and halides, the electrons' coupling lay within 20% of the value that follows from measurements in five (listed by Devreese, arXiv:cond-mat/0004497) and was half of it in CuCl (whose measured phonon we took from memory), and holes, edges of d or f bands and compounds of Pb, Bi or Po weren't tested; none of those tests used our PAW files with 4f in the core."}, "notes": ["Spin–orbit coupling is left out. Where an edge is made of the levels of Bi, other than s levels, it can change that carrier's mass severalfold, and the other values change with the mass.", "With 4f held in the core, the band edges are those of the other electrons, and the real crystal may have a 4f level between them.", "Masses are in electron masses, at the polar phonons' energy from each band edge, and α is the Fröhlich coupling. The model leaves out short-range forces, which can trap a carrier whatever its α.", "The remaining notes are on the crystal's structure and ground state.", "Dy is calculated as trivalent, with its 4f electrons held in the core, so their moment and levels are left out. Its PAW file is pslibrary's, regenerated with an added f projector that was set by agreement with VASP.", "Without spin–orbit coupling, the gap in r²SCAN of a compound of Pb, Bi or Po can be far wider than the real one, as it is in PbTe and Bi₂Te₃.", "The ground state's values with spin–orbit coupling are our DFT code's without it, plus the changes that VASP finds in r²SCAN, since our DFT code can't add it with our PAW files that hold 4f electrons in the core."], "caution": "Some of these results are doubtful; see the notes after them.", "values": {"electron_frohlich_coupling": 0.155, "electron_polaron_binding_meV": 3.4, "electron_polaron_mass_m_e": 0.64, "hole_frohlich_coupling": 0.085, "hole_polaron_binding_meV": 1.9, "hole_polaron_mass_m_e": 0.28, "mean_longitudinal_polar_phonon_meV": 22}, "structure": {"cell": {"a": 6.428}, "sites": [["Dy", "4a", 0, 0, 0], ["Ni", "4c", 0.25, 0.25, 0.25], ["Bi", "4b", 0.5, 0.5, 0.5]], "relaxed_in": "r²SCAN", "starting_structure": "a calculated one from the Materials Project"}, "ground_state": {"method": "r²SCAN", "program": "our DFT code", "energy_above_hull_meV_per_atom": 0, "magnetic_order_without_4f_moments": "none"}, "notes_on_the_results": {"notes": ["ε∞ is 19.79 and ε₀ is 22.6, and 1/ε∞ − 1/ε₀, as a mean over directions, is 0.00637. The longitudinal polar modes that screen most lie at about 22 meV.", "Electrons, at X: the conductivity mass is 0.62, and α uses ⟨√m⟩² = 0.94. Summed over the polar modes, α is 0.15, and with a mean phonon of 22 meV the length √(ħ/2mω) is 13.6 Å. The polaron is bound by 3.4 meV, and its mass is 0.64. With the band's anisotropy, the coupling adds to the polaron's mass, to first order, as α = 0.21 would in a round band. By direction and band, the masses run from about 0.46 to 15 or more, so one mass stands for them only roughly.", "Holes, at Γ: the conductivity mass is 0.28, and α uses ⟨√m⟩² = 0.29, over 3 bands. Summed over the polar modes, α is 0.09, and with a mean phonon of 22 meV the length √(ħ/2mω) is 24.7 Å. The polaron is bound by 1.9 meV, and its mass is 0.28. By direction and band, the masses run from about 0.067 to 1.3 or more, so one mass stands for them only roughly.", "Each band within 0.12 eV of an edge is calculated out to 0.4 Å⁻¹ from it, and interpolated smoothly between the calculated directions. The conductivity mass is from the carriers' mean squared speed in those bands, by Boltzmann's weights. Their kT is set to two fifths of the phonons' energy, so that a parabolic band's current would be carried at that energy.", "For the coupling and the range of masses, a band is taken as a parabola in each direction, which understates α and the polaron's mass where it flattens further out. Where it doesn't reach the phonons' energy, the parabola is fitted where it comes nearest to that, and is rough. In the coupling, a split-off band counts by its Boltzmann factor at 300 K, or is left out if it's over 0.04 eV away and flat in some direction. A polaron's mass is the conductivity mass times the factor that Feynman's whole solution gives for the ellipsoid that best fits its band.", "With so narrow a calculated gap, ε∞ and a light band's mass can be far off, and the polarons' values with them.", "The remaining notes are on the crystal's structure and ground state.", "The ground state's band edges weren't searched for again with spin–orbit coupling, so its gap with that may be too wide."]}, "run_times": {"this_property": ["Our DFT code, r²SCAN DFPT Γ-point phonons, permittivity and Born charges with their ground state (3 atoms, 7×7×7 k-mesh, 10×10×10 non-uniform k-mesh for the field's response in a reduced basis): 2.0 min on 4 vCPUs (AMD EPYC).", "Our DFT code, r²SCAN single point with band energies, 2 runs (3 atoms, 7×7×7 k-mesh): 7 s (bands at 56 k-points) and 7 s (bands at 49 k-points) on 4 vCPUs (AMD EPYC).", "Our DFT code, r²SCAN single point with band energies (3 atoms, 7×7×7 k-mesh, bands at 169 k-points): 6 s on 16 vCPUs (Intel Xeon).", "Together these used 11 vCPU-minutes."]}}